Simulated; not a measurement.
{"formula": "Rb3Ce2ZrS6", "space_group": "C2/m", "property": "orbital make-up of the electronic states", "method": {"name": "r²SCAN+rVV10, with Löwdin's projections of the states", "program": "our DFT code", "known_error": "In our tests on 61 crystals, our DFT code and VASP agreed within 0.05 eV on a centre and 1 point on a share nine times in ten, but another choice of orbitals often changes a share by 10 to 60% of itself, and typically moves a centre by 0.1 eV, or by 0.3 for an early metal's d and 0.7 for a metal's p."}, "notes": ["Our DFT code projects the states on free atoms' orbitals, made orthogonal by Löwdin's method, and our own script averages over energy, so counts and shares are approximate.", "A shell's centre is the mean energy of the middle 80% of its filled states, over all its element's atoms, and its marks are the means around their 10% and 90% points. Its count includes its share of the bonds, so a formally empty shell has one too.", "Energies are from the Fermi level, and states are counted down to −12 eV, or −17 for Rb 4p, Ce 5d, Zr 4d and S 3p. A shell may have gaps between its marks, so its centre is a mean and needn't be a level. Weight in a distant band can pull a mark far out, and the centre too.", "Densities of states are of both spins, and are converged to about 5%, except beside narrow peaks and in dips. Those at the Fermi level are averaged over about 0.1 eV, so beside a steep edge they take in its tail.", "The empty d shell of Rb isn't projected on, though those of Ca, Sr and Ba are. So the other atoms' figures take in part of that weight, and can read up to about a fifth higher than they would beside one of those three.", "The rest of the states lies in shells that aren't named, such as most elements' outer s, or in no orbital, as between the atoms. Most metals' empty p shells aren't projected on, so their neighbours' counts and shares take in part of that weight.", "The d shell of Ce is wide enough to take in part of the neighbours' states, so its weight in the filled states and at the Fermi level can be too high.", "These states are calculated without spin–orbit coupling, which would split Ce 4f and Rb 4p.", "The remaining notes are on the crystal's structure and ground state.", "r²SCAN leaves the 4f electron of trivalent Ce at the Fermi level, which can make an insulator a metal. A partly filled 4f shell has several states in r²SCAN, and a calculation can end in one that is up to 0.1 eV per atom above the lowest.", "r²SCAN+rVV10 can give a metal moments that are too large, or that the real one lacks, and can choose the wrong order."], "caution": "The crystal's structure or ground state is in some doubt; see the notes after the results.", "values": {"filled_shells": {"Rb 4p": {"electrons_per_atom": 6.0, "centre_eV": -12.65, "lower_mark_eV": -13.3, "upper_mark_eV": -12.4}, "Ce 5d": {"electrons_per_atom": 1.8, "centre_eV": null, "lower_mark_eV": null, "upper_mark_eV": -2.7}, "Ce 4f": {"electrons_per_atom": 1.2, "centre_eV": -0.8, "lower_mark_eV": -3.2, "upper_mark_eV": -0.5}, "Zr 4d": {"electrons_per_atom": 2.6, "centre_eV": null, "lower_mark_eV": null, "upper_mark_eV": -0.2}, "S 3p": {"electrons_per_atom": 4.8, "centre_eV": -3.96, "lower_mark_eV": -5.0, "upper_mark_eV": -3.0}}, "states_at_the_fermi_level_per_eV_per_atom": 0.28, "mean_states_per_eV_per_atom_in_ranges_from_the_fermi_level": {"−1.5 to 0 eV": 0.17, "−0.3 to 0 eV": 0.25, "0 to 0.3 eV": 0.67, "0 to 1.5 eV": 1.46}, "shares_at_the_fermi_level_percent": {"Zr 4d": 49, "Ce 5d": 17, "Ce 4f": 15, "S 3p": 8, "the rest": 11}, "states_at_the_fermi_level_per_eV_per_atom_of_its_element": {"Ce 5d": 0.28, "Ce 4f": 0.26, "Zr 4d": 1.65, "S 3p": 0.046}}, "structure": {"cell": {"a": 7.091, "b": 12.287, "c": 7.967, "beta": 107.32}, "sites": [["Rb", "2a", 0, 0, 0], ["Rb", "4g", 0, 0.3305, 0], ["Ce", "4h", 0, 0.1663, 0.5], ["Zr", "2d", 0, 0.5, 0.5], ["S", "4i", 0.2544, 0, 0.6965], ["S", "8j", 0.2208, 0.3443, 0.6953]], "relaxed_in": "r²SCAN+rVV10", "starting_structure": "a calculated one from the Alexandria database"}, "ground_state": {"method": "r²SCAN+rVV10", "program": "our DFT code", "energy_above_hull_meV_per_atom": 47, "magnetic_order": "ferromagnetic", "kind_of_order_is_decided_in_this_method": false}, "notes_on_the_results": {"notes": ["Part of Ce 5d lies far down, among the s bands, which pull its lower mark down to −13.6 eV, and can pull its centre too, which comes out at −5.20 eV, so neither is given as a value.", "Part of Zr 4d lies far down, among the s bands, which pull its lower mark down to −9.4 eV, and can pull its centre too, which comes out at −3.97 eV, so neither is given as a value.", "Within 1.5 eV of the Fermi level the density of states, per eV and atom and averaged over about 0.1 eV, is highest (3.64) at +1.35 eV. Unaveraged, it is under 0.002, as in a gap or a very light band, from about −2.73 to −0.63 eV.", "The remaining notes are on the crystal's structure and ground state.", "The magnetic order is undecided, since an order that lay near or below parallel spins in rougher runs has no final run on this structure."]}, "run_times": {"this_property": ["Our DFT code, r²SCAN+rVV10 single point with density of states, with its SCF unconverged (24 atoms, 75 k-points, 540-point k-mesh for the density of states, spin-polarised): 4.4 min on 16 vCPUs (AMD EPYC).", "Our DFT code, r²SCAN+rVV10 single point with density of states (24 atoms, 75 k-points, 540-point k-mesh for the density of states, spin-polarised): 9.7 min on 32 vCPUs (AMD EPYC).", "Together these used 6.3 vCPU-hours."]}}